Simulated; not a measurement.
{"formula": "Cs2BaNpO5", "space_group": "Immm", "property": "electric field gradients and quadrupole couplings", "method": {"name": "r²SCAN+U (U = 1 eV on Np)", "program": "dft", "known_error": "In our tests on 74 crystals, none a known magnet or with a U, 83 quadrupole couplings lay typically 10% from the measured ones, but small ones can be far off, and in four salts with nearly degenerate d orbitals Fe's Mössbauer splittings were mostly 1.6 to 3 times too large."}, "notes": ["The gradients are for atoms at rest. Vzz is the tensor's principal value of largest size. A coupling is the size of eQVzz/h, for the isotope's tabulated quadrupole moment Q (Stone, IAEA, INDC(NDS)-0833, 2021). A site's number counts its element's sites in the structure's order.", "Spin–orbit coupling is left out, which can move the gradients at and beside Np. In our tests it moved some heavy elements' by next to nothing, and Bi's in Bi₂Se₃ by over half.", "The gradients are those of the magnetic state, whose order, uneven filling of the orbitals or slight distortion can give a site a gradient or an asymmetry that the structure's symmetry forbids. Where it makes a site's atoms differ, the largest is given. An NQR line leaves out the hyperfine field of that order, which would split it.", "The remaining notes are on the crystal's structure and ground state.", "The ground state's moments on neptunium are the spins alone, without the orbital moments that spin–orbit coupling brings. The real moments on neptunium, and their order, may be quite different, or they may vanish.", "With spin–orbit coupling a gap in r²SCAN+U is usually too narrow, so it needn't be nearer the real one than the gap without.", "r²SCAN+U can choose the wrong magnetic order, or give one to a crystal that really has none."], "caution": "Some of these results are doubtful; see the notes after them.", "values": {"sites": {"Cs": {"Vzz_1e21_V_per_m2": -17.6, "asymmetry": 0.03, "isotope": "133Cs", "quadrupole_coupling_size_MHz": 1.46, "highest_NQR_line_MHz": 0.312}, "Ba": {"Vzz_1e21_V_per_m2": 15.7, "asymmetry": 0.3, "isotope": "137Ba", "quadrupole_coupling_size_MHz": 89.7, "highest_NQR_line_MHz": 45.6}, "Np": {"Vzz_1e21_V_per_m2": null}, "O1": {"Vzz_1e21_V_per_m2": 2.24, "asymmetry": 0.83, "Vzz_axis": "along a (towards a neighbouring Np)", "isotope": "17O", "quadrupole_coupling_size_MHz": 1.39, "highest_NQR_line_MHz": 0.377}, "O2": {"Vzz_1e21_V_per_m2": -2.28, "asymmetry": 0.84, "Vzz_axis": "at 89° to its shortest bond (to Np)", "isotope": "17O", "quadrupole_coupling_size_MHz": 1.41, "highest_NQR_line_MHz": 0.383}}}, "structure": {"cell": {"a": 4.289, "b": 6.134, "c": 14.195}, "sites": [["Cs", "4i", 0, 0, 0.2802], ["Ba", "2b", 0, 0.5, 0.5], ["Np", "2d", 0.5, 0, 0.5], ["O", "2c", 0.5, 0.5, 0], ["O", "8l", 0, 0.2607, 0.0984]], "relaxed_in": "r²SCAN+U (U = 1 eV on Np)", "starting_structure": "a calculated one from the Alexandria database"}, "ground_state": {"method": "r²SCAN+U", "program": "dft", "energy_above_hull_meV_per_atom": 30, "magnetic_order": "antiferromagnetic"}, "notes_on_the_results": {"notes": ["In 10²¹ V/m², Vzz comes out as +15.5 (asymmetry 0.63) at Np. That isn't given as a value, since the f shell may be partly filled, and this calculation can't be relied on for which of its orbitals are filled.", "By Löwdin's projections, O1's p orbital along the axis of Vzz holds 1.51 electrons, and the two across it 1.64 each on average; O2's p orbital along the axis of Vzz holds 1.64 electrons, and the two across it 1.56 each on average. These counts move charge from anions to cations, so they compare only between sites with like neighbours, and to about 0.03 electron. In our tests an imbalance of under 0.2 electron followed the gradient poorly.", "Where the asymmetry is near 1, Vzz's sign and axis say little.", "The remaining notes are on the crystal's structure and ground state.", "The electrons with a U may settle in several states, and this is the lowest that a search found in this cell."]}, "run_times": {"this_property": ["r²SCAN+U single point with electric field gradients (18 atoms, 120 k-points, spin-polarised): 33 s on 16 vCPUs (Intel Xeon).", "r²SCAN+U single point (18 atoms, 120 k-points, spin-polarised): 26 s on 16 vCPUs (Intel Xeon).", "Together these used 16 vCPU-minutes."]}}